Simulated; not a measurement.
{"formula": "NaCu4(AsO4)3", "space_group": "C2/c", "property": "a calculation that gave no result", "of": {"calculation": "magnetocrystalline anisotropy", "settings": {"functional": "r2SCAN", "self-consistent": false}}, "method": {"name": "magnetocrystalline anisotropy, for the crystal as relaxed in r²SCAN+U (U = 3 eV on Cu)", "program": "dft"}, "notes": ["The remaining notes are on the crystal's structure and ground state.", "In our tests on ten oxides and oxychlorides of divalent Cu, the gap in r²SCAN with a U missed measured ones by 0.4 eV on average, and was from 1.0 too narrow to 0.4 too wide.", "r²SCAN+U can choose the wrong magnetic order, or give one to a crystal that really has none."], "structure": {"cell": {"a": 12.039, "b": 12.409, "c": 7.327, "beta": 118.19}, "sites": [["Na", "4e", 0, 0.0062, 0.25], ["Cu", "4e", 0, 0.495, 0.25], ["Cu", "4e", 0, 0.7341, 0.25], ["Cu", "8f", 0.2195, 0.1565, 0.6399], ["As", "4e", 0, 0.2757, 0.25], ["As", "8f", 0.2262, 0.1179, 0.1194], ["O", "8f", 0.0428, 0.2005, 0.4628], ["O", "8f", 0.1034, 0.3762, 0.2579], ["O", "8f", 0.1186, 0.3894, 0.8286], ["O", "8f", 0.143, 0.1666, 0.8759], ["O", "8f", 0.1653, 0.0044, 0.6165], ["O", "8f", 0.2227, 0.1931, 0.3075]], "relaxed_in": "r²SCAN+U (U = 3 eV on Cu)", "starting_structure": "a measured one from the Crystallography Open Database"}, "ground_state": {"method": "r²SCAN+U", "program": "dft", "energy_above_hull_meV_per_atom": 0, "magnetic_order": "antiferromagnetic"}, "notes_on_the_results": {"notes": ["The anisotropy is not settled, since second variation couldn't be solved, and self-consistent runs alone aren't made for an order of so low a symmetry. The finest k-mesh has 12 points, with a smearing of 0.05 eV."]}, "run_times": {"this_calculation": ["r²SCAN single point with force-theorem magnetic anisotropy, stopped by an error (80 atoms, 12 k-points, spin-polarised): 7.0 min on 16 vCPUs (AMD EPYC).", "r²SCAN single point (80 atoms, 12 k-points, spin-polarised): 2.4 min on 16 vCPUs (AMD EPYC).", "pymatgen, Ewald sums of magnetic dipoles: 2 s on 4 vCPUs (AMD EPYC).", "Together these used 2.5 vCPU-hours."]}}